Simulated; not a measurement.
{"formula": "Cs2Cu3ZrF12", "space_group": "R-3m", "property": "electronic permittivity and Born charges", "method": {"name": "HSE06 perturbation theory, with the ions held, on the structure from r²SCAN, in its magnetic order and averaged over that order's domains", "program": "dft", "known_error": "In our tests of HSE06 on 15 magnetic insulators, beside four in which it gave no value or didn't finish, the electronic permittivity was typically 6% from the measured one, and no crystal's mean error was much over 10%, except in two compounds of Eu, whose values were 20 and 51% too high."}, "notes": ["The indices and the reflectance, at normal incidence, hold well below the gap and above the vibrations, and the polarisability is by Clausius and Mossotti's relation. A single permittivity is a mean over directions, and the single index and the reflectance follow from the mean electronic permittivity. The principal indices are listed lowest first, and the birefringence is their spread.", "Tensors have x along a and y in the plane of a and b, and a Born tensor is that of the atom at its site's listed position, with a row for each direction of the field. An element's sites are numbered in the structure's order.", "The structure's stability wasn't tested in HSE06.", "The remaining notes are on the crystal's structure and ground state.", "r²SCAN can choose the wrong magnetic order, or give one to a crystal that really has none."], "caution": "Some of these results are doubtful; see the notes after them.", "values": {"electronic_permittivity": 2.2, "refractive_index": 1.48, "principal_refractive_indices": [1.452, 1.498, 1.498], "birefringence": 0.046, "reflectance_below_the_gap": 0.038, "electronic_polarisability_Å3_per_formula_unit": 20.6, "electronic_permittivity_tensor": [[2.25, 0, 0], [0, 2.25, 0], [0, 0, 2.11]], "born_charges_e": [{"site": "Cs", "mean": 1.3, "tensor": [[1.31, 0, 0], [0, 1.31, 0], [0, 0, 1.26]]}, {"site": "Cu", "mean": 2.18, "tensor": [[2.37, 0, 0], [0, 2.34, -0.05], [0, 0.01, 1.82]]}, {"site": "Zr", "mean": 4.47, "tensor": [[4.43, 0, 0], [0, 4.43, 0], [0, 0, 4.57]]}, {"site": "F1", "mean": -1.07, "tensor": [[-1.03, -0.39, -0.09], [-0.39, -1.48, 0.05], [-0.08, 0.04, -0.7]]}, {"site": "F2", "mean": -1.19, "tensor": [[-1.26, 0.29, 0.47], [0.29, -0.93, -0.27], [0.48, -0.28, -1.39]]}]}, "structure": {"cell": {"a": 7.138, "c": 20.57}, "sites": [["Cs", "6c", 0, 0, 0.396], ["Cu", "9d", 0.5, 0, 0.5], ["Zr", "3a", 0, 0, 0], ["F", "18h", 0.1299, 0.8701, 0.18], ["F", "18h", 0.1357, 0.8643, 0.9457]], "relaxed_in": "r²SCAN", "starting_structure": "a measured one from the Crystallography Open Database"}, "ground_state": {"method": "r²SCAN", "program": "dft", "energy_above_hull_meV_per_atom": 3, "magnetic_order": "ferrimagnetic", "kind_of_order_is_decided_in_this_method": false}, "notes_on_the_results": {"notes": ["Where the gap without exact exchange is narrow or closed, as it is here, HSE06's electronic permittivity can be far off.", "The remaining notes are on the crystal's structure and ground state.", "The magnetic order is undecided, since the lowest states are too close to rank with confidence.", "The gap depends on the order: in r²SCAN and on the same k-points, another state, with opposed spins and no net moment, has a gap that is 0.17 eV wider.", "A non-collinear magnetic order, of which none was calculated, is likely to be lower.", "In its magnetic order, a distortion shifts atoms by up to 0.02 Å, which is averaged out in the structure that is given.", "Without a U, the gap in r²SCAN of a compound with moments on an open d shell can be several times too narrow."]}, "run_times": {"this_property": ["HSE06 single point (18 atoms, 3×3×3 k-mesh, spin-polarised): 48 s on 16 vCPUs (AMD EPYC).", "HSE06 DFPT permittivity and Born charges with their ground state (18 atoms, 3×3×3 k-mesh, further k-points of its own for the field's response, spin-polarised): 5.1 min on 32 vCPUs (AMD EPYC).", "Together these used 2.9 vCPU-hours."]}}